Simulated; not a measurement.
{"formula": "ZnGa2S4", "space_group": "I-4", "property": "the gap and the moments in a hybrid functional", "method": {"name": "a hybrid functional, starting from the crystal as relaxed in r²SCAN", "program": "dft", "settings": {"hybrid": "B3LYP"}, "run_in": "B3LYP", "as_run": ["The DFT code calculated the crystal as relaxed in r²SCAN, with no atom moved, in B3LYP, which has 20% exact exchange at every range, with parameters fitted to molecules."], "in_general": "Bands and any moments are made self-consistent in the hybrid from the ground state's magnetic order, with atoms held and without spin–orbit coupling. The less a crystal screens, the more exact exchange it needs. In our tests against 125 nonmagnetic solids' measured gaps, HSE06 was mostly nearer where PBE0 gave under 5 eV, which averaged 0.5 too wide. PBE0 was nearer above. Beyond 6.5 eV both fell short. The DFT code gives the levels and the moments, and our own scripts find the band edges among them."}, "notes": ["The DFT code calculated the crystal as relaxed in r²SCAN, with no atom moved, in B3LYP, which has 20% exact exchange at every range, with parameters fitted to molecules."], "structure": {"cell": {"a": 5.311, "c": 10.399}, "sites": [["Zn", "2a", 0, 0, 0], ["Ga", "2b", 0, 0, 0.5], ["Ga", "2c", 0, 0.5, 0.25], ["S", "8g", 0.241, 0.2503, 0.6301]], "relaxed_in": "r²SCAN", "starting_structure": "a calculated one from the Materials Project"}, "values": {"band_gap_by_B3LYP_in_eV": 3.8}, "notes_on_the_results": {"notes": ["Band gap (B3LYP): 3.80 eV, direct, at Γ. r²SCAN's own gap is 2.93 eV, and direct."]}, "run_times": {"this_calculation": ["B3LYP single point with band energies (7 atoms, 75 k-points, bands at 5 k-points): 25 s on 16 vCPUs (AMD EPYC)."]}}